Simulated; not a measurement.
{"formula": "BaCu2GeSe4", "space_group": "P3_121", "property": "point defect", "of": {"defect": "Nd on Cu's site"}, "method": {"name": "r²SCAN+rVV10 supercell at one k-point, searched from several starting structures in PBEsol, corrected for its size, and set against HSE06's band edges, with the 4f electrons of Nd held in the core, as many as Nd³⁺ has", "program": "VASP 6.6.1, with our DFT code for the band edges and the permittivity, and pydefect 0.10.1 for the correction", "known_error": "This sort of defect wasn't checked systematically, but donors' levels deeper than 0.1 eV were 0.4 eV from measured ones on average, and anion vacancies' 0.6 eV; any level at which the 4f shell of Nd gains or loses an electron is missing, and so is any charge that needs one; formation energies were 0.5 eV off for Schottky and Frenkel pairs, nearly all in halides, and a like calculation of neutral oxygen vacancies was 0.8 eV off."}, "notes": ["Charges from +2 to −2 were calculated, in a supercell of 72 atoms whose images lie 11.2 Å apart. There, at one mean-value k-point, away from Γ, VASP relaxed 21 defect structures with PBEsol, and then, with r²SCAN+rVV10, the best at each charge that the defect held. A relaxation stops, often at its first step in the second functional, once it is predicted to gain under 4 meV more in the first or 8 meV in the second, and that gain is counted. One that runs out of steps may have up to 50 meV left. The size correction (after Kumagai and Oba) uses a static permittivity of 11.7 to 11.9 by axis.", "The remaining notes are on the crystal's structure and ground state.", "r²SCAN+rVV10 puts Cu's and Ag's filled d levels too high, so such a compound's gap is typically 0.6 to 1.1 eV too narrow, and can close."], "caution": "Some of these results are doubtful; see the notes after them.", "values": {"host_band_gap_eV": 1.67, "stable_charges": [2, 0, -2], "further_charges_may_be_stable": true, "transition_levels": [{"charges": "+2/0", "above_valence_band_eV": 0.87, "below_conduction_band_eV": 0.8}, {"charges": "0/-2", "above_valence_band_eV": 1.53, "below_conduction_band_eV": 0.14}], "formation_energy_with_fermi_level_at_valence_band_top_eV": {"+2": 1.2, "+1": 2.1, "0": 2.95, "-1": 4.78, "-2": 6.01}, "formation_energy_with_fermi_level_in_mid_gap_eV": 2.87, "growth_for_these_energies": {"favours_the_defect": "most", "chemical_potentials_from_elements_at_0_K_eV": {"Nd": -4.81, "Cu": 0.0}, "in_equilibrium_with": ["the phases into which the crystal would decompose, in its place", "elemental Cu", "elemental Ge", "solid Ba₂GeSe₄ from the Materials Project", "solid Cu₃GeSe₄ from OQMD", "solid BaNdCuSe₃ (structure by analogy)"]}, "capture_of_a_carrier": {"charge_before": 0, "captures": "hole", "zero_phonon_line_eV": 0.85, "relaxation_energy_eV": 0.27, "mean_phonon_energy_meV": 15, "huang_rhys_factor": 18.4, "classical_barrier_to_nonradiative_capture_eV": 0.31, "emission_peak_if_radiative_eV": 0.58, "emission_width_at_300_K_eV": 0.28}}, "structure": {"cell": {"a": 6.493, "c": 16.159}, "sites": [["Ba", "3a", 0.4508, 0, "1/3"], ["Cu", "6c", 0.0752, 0.4289, 0.4217], ["Ge", "3b", 0.2866, 0, "5/6"], ["Se", "6c", 0.0372, 0.5317, 0.0517], ["Se", "6c", 0.1054, 0.7706, 0.4965]], "relaxed_in": "r²SCAN+rVV10", "starting_structure": "a calculated one from the Materials Project"}, "ground_state": {"method": "r²SCAN+rVV10", "program": "our DFT code", "energy_above_hull_meV_per_atom": 10, "magnetic_order": "none"}, "notes_on_the_results": {"notes": ["Aligned by the mean electrostatic potential, HSE06's valence-band top lies 0.51 eV below r²SCAN+rVV10's, and its conduction-band bottom 0.28 eV above r²SCAN+rVV10's, whose gap is 0.87 eV with the supercell's settings. Unless it is said below, a deep level stays put while those edges move, so its depth changes by that edge's shift.", "The level (+2/0) takes more than one electron at once, but there the charge +1 lies 0.02 eV higher, so near that a negative U isn't shown. The level (0/−2) takes more than one electron at once (negative U), and there the charge −1 lies 0.30 eV higher.", "At a charge of +2, it has 6 Se at 2.78 to 3.31 Å and 1 Ge at 3.39 Å, where Cu had 4 Se at 2.42 to 2.48 Å, and lies 1.3 Å off the site, and one Se atom has moved 0.7 Å away from the defect's site. At a charge of 0, it has 5 Se at 2.75 to 3.15 Å, 1 Ge at 2.94 Å and 1 Cu at 3.35 Å, where Cu had 4 Se at 2.42 to 2.48 Å (of which 1 Se is now 3.71 Å away), and lies 1.5 Å off the site. At a charge of −2, it has 6 Se at 2.77 to 3.20 Å, 1 Ge at 2.90 Å and 1 Cu at 3.08 Å, where Cu had 4 Se at 2.42 to 2.48 Å (of which 1 Se is now 4.17 Å away), and lies 2.0 Å off the site, and 3 Se atoms have moved 0.8 to 1.0 Å off their sites.", "These energies put the crystal 10 meV per atom above its competing phases of other formulas, which is within the functional's error, so it is taken as level with them, which narrows the chemical potentials' range or fixes them.", "At a charge of 0 the defect can capture a hole from the valence-band top, which frees 0.85 eV. The atoms then move, by 5.3 amu^½ Å in mass-weighted distance, and give 0.27 eV to phonons, so the emission peaks at 0.58 eV. By the forces that set off that motion, the phonons' mean energy is 15 meV, and so the Huang–Rhys factor is 18. That makes the band 0.15 eV wide at half its height in the cold, and 0.28 eV at 300 K. The two states' parabolas cross 0.31 eV up, which is the classical barrier to capture without light. Any error in HSE06's gap passes into these energies. This capture is at the level (+1/0), 0.85 eV above the valence-band top and 0.82 eV below the conduction-band bottom. That isn't among the levels above, since the state at a charge of +1 misses being stable by 0.02 eV where it comes nearest. In that state, with one unpaired electron and 50% of the atoms' spin on two Se and one Ge, it has 5 Se at 2.77 to 3.16 Å, 1 Ge at 3.10 Å and 1 Cu at 3.36 Å, where Cu had 4 Se at 2.42 to 2.48 Å (of which 1 Se is now 3.54 Å away), and lies 1.4 Å off the site. Stiff modes rule the phonons' mean energy, so the Huang–Rhys factor is a lower bound. This isn't the light of a transition within Nd's own d or f shells, which wasn't calculated. In our tests in GaN, this method's emission peaks were 0.15 to 0.9 eV too low.", "The 4f electrons of Nd are held in the core, so any band edge, level or trapping that they would bring is left out. That near the conduction-band bottom, and at so high a charge, (0/−2) may not lie in the gap at all, given the error of the correction for the cell's size.", "These further numbers aren't settled. At a charge of +1 the search for a trapped electron found one that is bound by 0.68 eV, but only 16% of it lies on its leading atom. The distortion that traps the electron costs 0.40 eV, so that its light would peak at 0.58 eV.", "The level (0/−2) lies inside r²SCAN's own conduction band, and would leave the gap if it moved with that edge to HSE06's. At a charge of −2 it has moved so far that it is really an interstitial beside a vacancy. Only the nearest neighbours are listed, so longer bonds may be left out."]}, "run_times": {"this_property": ["Our DFT code, r²SCAN single point, 2 runs (24 atoms): 37 s (36 k-points) and 69 s (72 k-points) on 4 vCPUs (AMD EPYC).", "Our DFT code, r²SCAN single point with band energies, 2 runs (24 atoms, 50 k-points): 24 s (bands at 7 k-points) and 50 s (bands at 51 k-points) on 16 vCPUs (AMD EPYC).", "Our DFT code, r²SCAN single point with band energies (24 atoms, 50 k-points, bands at 3 k-points): 61 s on 4 vCPUs (AMD EPYC).", "Our DFT code, HSE06 single point with band energies (24 atoms, 36 k-points, bands at 3 k-points): 4.2 min on 32 vCPUs (AMD EPYC).", "Our DFT code, r²SCAN single point with band energies (24 atoms, 50 k-points, bands at 4 k-points): 36 s on 4 vCPUs (AMD EPYC).", "Our DFT code, r²SCAN DFPT Γ-point phonons, permittivity and Born charges with their ground state (24 atoms, 50 k-points, 147-point k-mesh for the density and further k-points of its own for the field's response): 8.6 min on 16 vCPUs (AMD EPYC).", "pydefect, finite-size charge corrections, 23 runs: 2 to 4 s each on 4 vCPUs, summing to 52 s.", "Its runs, timed or not, include those on the perfect crystal, and any on an element, but not those behind its hull of competing phases."]}}